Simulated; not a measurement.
{"formula": "Sc6In5Al", "space_group": "Cmmm", "property": "magnetic ground state among collinear orders", "method": {"name": "r²SCAN", "program": "dft", "known_error": "On metals with no moment on V to Ni or in an f shell in our tests, it told rightly whether a magnet has a net moment or is an antiferromagnet in 4 of 7, gave moments to 7 of 18 that have no magnetic order, and made weak magnets' moments several times too large. Its competing phases and elements may have used any of our builds. Put on one zero, their energies agreed within 0.13 meV per atom in nine of ten, but about one magnetic run in fifty ended in another state."}, "notes": ["The moments are spins alone, and a site's is that within a sphere whose radius is about 0.4 of its atom's shortest bond.", "A label such as Sc1 counts that element's sites, in the structure's order.", "r²SCAN can give a metal moments that are too large, or that the real one lacks, and can choose the wrong order."], "caution": "Some of these results are doubtful; see the notes after them.", "structure": {"cell": {"a": 4.475, "b": 13.449, "c": 8.684}, "sites": [["Sc", "4k", 0, 0, 0.2538], ["Sc", "8n", 0, 0.3344, 0.254], ["In", "2b", 0.5, 0, 0], ["In", "4i", 0, 0.167, 0], ["In", "4j", 0, 0.1624, 0.5], ["Al", "2c", 0.5, 0, 0.5]], "relaxed_in": "r²SCAN", "starting_structure": "a calculated one from the Alexandria database"}, "values": {"magnetic_order": "antiferromagnetic", "kind_of_order_is_decided_in_this_method": true, "net_moment_μB_per_formula_unit": 0.0, "site_moments_μB": {"Sc1": [0.36, -0.36], "Sc2": [0.38, -0.38]}, "list_of_orders": [{"order": "the ground state's order (spins opposed in none of the Sc1–Sc2 pairs at 3.15 Å, all of the Sc1–Sc1 pairs at 4.27 Å, all at 4.43 Å and none at 4.47 Å)", "energy_meV_per_magnetic_atom": -5.1}, {"order": "spins opposed in none of the Sc1–Sc2 pairs at 3.15 Å, all of the Sc1–Sc1 pairs at 4.27 Å, none at 4.43 Å and none at 4.47 Å", "energy_meV_per_magnetic_atom": -2.0}, {"order": "spins opposed in none of the Sc1–Sc2 pairs at 3.15 Å, none of the Sc1–Sc1 pairs at 4.27 Å, all at 4.43 Å and none at 4.47 Å", "energy_meV_per_magnetic_atom": -0.2}, {"order": "parallel spins", "energy_meV_per_magnetic_atom": 0}]}, "ground_state": {"method": "r²SCAN", "program": "dft", "energy_above_hull_meV_per_atom": 7}, "notes_on_the_results": {"notes": ["By their coarse meshes of k-points, the list's energies can be several meV off.", "Spins are parallel out to 3.19 Å, and opposed in all of the Sc2–Sc2 pairs at 4.27 Å and in all of the Sc1–Sc1 pairs at 4.28 Å. The spins form alternating (001) layers, 4.4 Å apart.", "This is the lowest state found from 35 collinear starts. The list's distances and energies, per Sc, are from rougher runs with fewer k-points, on the structure relaxed from parallel spins. With the two compared states relaxed and with the full k-points, this state lies 5.9 meV per Sc below parallel spins. The list leaves out further states, from +16.6 up."]}}